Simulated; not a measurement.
{"formula": "Mg12AuIn3", "space_group": "P4/mmm", "property": "relaxed structure and formation energy", "method": {"name": "r²SCAN", "program": "dft", "known_error": "On alloys and other crystals with few anions or none in our tests, it missed measured formation enthalpies by 0.05 eV per atom and volumes by 1.5% on average. Its competing phases and elements may have used any of our builds. Put on one zero, their energies agreed within 0.13 meV per atom in nine of ten, but about one magnetic run in fifty ended in another state."}, "notes": ["A learned potential took the relaxation's first steps, and DFT finished it. No distortion of lower symmetry was looked for, except any that an order of spins or orbitals brings, so the crystal may be unstable against one.", "The values with spin–orbit coupling rest on a further run, with no atom moved. All the others leave it out.", "The hull is built from a list of measured and predicted phases of these elements, in the same method. Most of those were relaxed by a learned potential and then loosely by DFT, which in a few left the potential's cell as it was.", "In our tests the cohesive energies of 22 transition metals missed by 0.4 eV per atom on average, and a compound carries its elements' errors in proportion.", "The states at the Fermi level are averaged over about 0.1 eV.", "A label such as Mg1 counts that element's sites, in the structure's order.", "The formation energy is relative to hcp Mg, fcc Au and tetragonal In.", "Our list of phases has no other structure of this formula, so none was compared."], "values": {"formation_energy_eV_per_atom": -0.164, "energy_above_hull_meV_per_atom": 28, "cohesive_energy_eV_per_atom": 2.11, "band_gap_eV": 0.0, "states_at_fermi_level_per_eV_per_atom": 0.35, "unenhanced_sommerfeld_coefficient_mJ_per_K2_per_mol_of_atoms": 0.82, "density_g_per_cm3": 4.05, "volume_Å3_per_atom": 21.34, "magnetic_order": "none", "formation_energy_with_spin_orbit_eV_per_atom": -0.169, "band_gap_with_spin_orbit_eV": 0.0, "states_at_fermi_level_with_spin_orbit_per_eV_per_atom": 0.35, "dimensions_of_bonding": 3, "is_polar": false, "nearest_neighbours_Å": {"Mg–Au": 2.97, "Mg–Mg": 2.97, "Mg–In": 3.12}, "neighbours": {"Mg1": "8 Mg at 2.97 Å and 4 Au at 3.12 Å [cuboctahedron]", "Mg2 and Mg3": "4 In at 3.12 Å and 8 Mg at 3.15 to 3.16 Å [cuboctahedron]", "Mg4": "8 Mg (2 at 2.97, 4 at 3.12 and 2 at 3.15 Å), 2 Au at 2.97 Å and 2 In at 3.16 Å [cuboctahedron]", "Mg5": "8 Mg (4 at 3.12, 2 at 3.15 and 2 at 3.16 Å) and 4 In at 3.15 Å [cuboctahedron]", "Au": "12 Mg (8 at 2.97 and 4 at 3.12 Å) [cuboctahedron]", "In1 and In2": "12 Mg at 3.12 to 3.16 Å [cuboctahedron]"}, "lowest_mixture_of_other_formulas": [{"formula": "Mg3In", "space_group": "Pm-3m", "share_of_atoms": 0.75, "formation_energy_eV_per_atom": -0.111, "structure_is_from": "the Materials Project"}, {"formula": "Mg3Au", "space_group": "P6_3cm", "share_of_atoms": 0.25, "formation_energy_eV_per_atom": -0.434, "structure_is_from": "the Materials Project"}], "energy_above_that_mixture_meV_per_atom": 28}, "structure": {"cell": {"a": 4.415, "c": 17.516}, "sites": [["Mg", "1a", 0, 0, 0], ["Mg", "1b", 0, 0, 0.5], ["Mg", "2g", 0, 0, 0.242], ["Mg", "4i", 0, 0.5, 0.1135], ["Mg", "4i", 0, 0.5, 0.3713], ["Au", "1c", 0.5, 0.5, 0], ["In", "1d", 0.5, 0.5, 0.5], ["In", "2h", 0.5, 0.5, 0.2428]], "relaxed_in": "r²SCAN", "before_relaxation": {"source": "a calculated one from the Alexandria database", "space_group": "P4/mmm", "cell": {"a": 4.464, "c": 17.54}, "sites": [["Mg", "1a", 0, 0, 0], ["Mg", "1b", 0, 0, 0.5], ["Mg", "2g", 0, 0, 0.2417], ["Mg", "4i", 0, 0.5, 0.1129], ["Mg", "4i", 0, 0.5, 0.371], ["Au", "1c", 0.5, 0.5, 0], ["In", "1d", 0.5, 0.5, 0.5], ["In", "2h", 0.5, 0.5, 0.2422]]}}, "notes_on_the_results": {"notes": ["The relaxed crystal is itself among the listed phases, one from Alexandria.", "No moments survive from a start with parallel spins."]}, "run_times": {"relaxation_and_ground_state": ["The learned potential PET-MAD, first guess at the structure, which DFT may not use (16 atoms): 13 s on 4 vCPUs (AMD EPYC).", "r²SCAN single point, 3 runs (16 atoms): from 13 s (98 k-points, light settings) to 27 s (32 k-points, spin-polarised) on 4 vCPUs (AMD EPYC), summing to 62 s.", "r²SCAN single point (16 atoms, 676 k-points): 14 s on 16 vCPUs (AMD EPYC).", "r²SCAN relaxation, 2 runs (16 atoms): 13 s (144 k-points, 6 steps) and 32 s (676 k-points, 5 steps) on 16 vCPUs (AMD EPYC).", "r²SCAN single point with band energies (16 atoms, 243 k-points, bands at 100 k-points): 17 s on 16 vCPUs (AMD EPYC).", "r²SCAN single point with density of states (16 atoms, 50 k-points, 400-point k-mesh for the density of states): 10 s on 16 vCPUs (AMD EPYC).", "r²SCAN+SOC single point with density of states (16 atoms, 50 k-points, 400-point k-mesh for the density of states): 24 s on 16 vCPUs (AMD EPYC).", "Together these used 34 vCPU-minutes."]}}